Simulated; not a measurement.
{"material": "amorphous Si₆₈B₁₇La₁₅ oxide", "nominal_atomic_percent": {"B": 5.99, "La": 5.28, "O": 64.79, "Si": 23.94}, "how_its_cells_were_made": "The learned potential PET-MAD-S 1.6 cooled 6 melts of about 100 atoms (starting temperature 4200 to 4400 K) at 120 K/ps, with its pressure corrected to DFT's, to 45% of their starting temperature, and then to 300 K in a few ps. VASP, in r²SCAN+rVV10 without spin, then relaxed each glass's atoms and volume at 0 K. Springs kept the hot anions from pairing. So fast a quench leaves more disorder than a real glass has, and the composition may really crystallise or unmix.", "cell": "Number 5 of 6. One cell's values scatter about the glass's.", "atoms_in_the_cell": {"B": 6, "La": 4, "O": 63, "Si": 24}, "structure": {"method": "A learned potential's quench, last relaxed in r²SCAN+rVV10 by our DFT code.", "cubic_cell_side_angstrom": 11.154, "positions_angstrom": {"B": [[10.95, 6.08, 9.91], [7.42, 0.74, 2.91], [7.49, 1.14, 7.25], [4.58, 8.33, 1.76], [8.75, 4.52, 4.56], [7.44, 8.39, 4.06]], "La": [[5.19, 1.44, 9.86], [2.1, 10.88, 7.76], [1.72, 4.2, 7.65], [4.65, 10.39, 4.57]], "O": [[3.27, 8.12, 2.09], [10.84, 1.13, 4.94], [6.9, 7.15, 3.62], [9.06, 9.41, 8.81], [8.46, 1.01, 3.73], [5.04, 5.54, 4.46], [6.24, 1.46, 3.06], [0.67, 5.2, 9.46], [1.55, 1.97, 6.64], [2.84, 3.59, 10.25], [9.35, 5.72, 4.83], [10.3, 5.95, 11.14], [10.6, 7.26, 9.26], [7.37, 3.57, 10.28], [6.66, 9.44, 4.32], [6.58, 3.74, 1.68], [9.79, 6.58, 2.47], [1.58, 8.2, 6.76], [2.84, 0.94, 9.96], [2.07, 10.93, 5.39], [9.57, 3.24, 8.77], [4.34, 1.78, 5.16], [9.46, 3.35, 4.55], [8.82, 8.37, 4.19], [7.59, 4.53, 7.72], [4.84, 1.96, 0.83], [0.74, 2.26, 9.43], [1.4, 2.25, 0.84], [4.26, 3.2, 3.01], [10.1, 2.75, 0.13], [7.24, 5.97, 0.23], [11.07, 10.74, 7.71], [6.92, 6.49, 6.08], [2.62, 6.14, 3.64], [4.56, 2.7, 7.75], [0.08, 7.48, 4.62], [8.52, 0.28, 7.21], [8.07, 7.04, 8.41], [5.29, 7.22, 1.41], [5.14, 9.6, 1.79], [1.03, 6.9, 1.63], [2.01, 1.98, 3.96], [7.32, 1.95, 8.38], [3.42, 6.1, 9.69], [4.41, 0.11, 7.13], [10.54, 2.0, 2.54], [5.55, 7.74, 10.12], [7.49, 10.94, 1.94], [10.06, 7.9, 6.86], [6.18, 10.79, 10.74], [7.34, 8.66, 0.66], [5.57, 6.05, 8.22], [0.56, 5.75, 6.6], [3.82, 8.09, 8.1], [3.92, 8.55, 5.48], [7.39, 4.53, 4.35], [3.09, 5.48, 1.11], [6.52, 1.27, 6.31], [3.0, 4.04, 5.17], [5.11, 4.57, 10.83], [9.67, 0.74, 9.59], [0.14, 4.41, 1.87], [3.26, 6.19, 6.33]], "Si": [[6.58, 5.93, 4.6], [5.48, 2.58, 2.13], [10.88, 5.94, 1.47], [11.14, 2.88, 1.37], [0.28, 7.28, 6.24], [3.5, 5.55, 4.85], [7.07, 6.06, 7.61], [9.45, 7.91, 8.35], [2.53, 6.65, 2.11], [6.61, 4.48, 0.24], [1.28, 1.18, 5.23], [9.78, 7.07, 4.01], [3.55, 4.94, 10.83], [3.38, 2.74, 4.28], [10.3, 2.21, 9.79], [4.6, 7.02, 9.05], [6.55, 10.08, 0.95], [6.46, 7.38, 0.29], [4.92, 1.59, 6.69], [9.61, 10.86, 8.31], [9.8, 1.87, 3.97], [7.96, 3.4, 8.78], [2.0, 2.19, 10.5], [3.15, 7.8, 6.63]]}}, "density": {"method": "The volume that VASP's r²SCAN+rVV10 gave after the learned potential's quench.", "known_error": "It was 4% from the measured density (root mean square) in 45 oxide glasses and dense films.", "g_per_cm3": 2.76}, "thermal_conductivity": {"method": "Calculated by the harmonic theory of Allen and Feldman, in r²SCAN+rVV10 without spin, by our plane-wave PAW DFT code. That relaxed the cell's atoms again at its volume, to 0.003 eV/Å, and found its force constants by perturbation theory, at 500 eV and Γ. They were interpolated to 4×4×4 wavevectors, with the long-ranged forces of the Born charges. A mode's diffusivity sums its couplings to the others by the heat flux, and we gave that sum's delta function a Gaussian's standard deviation of 1.5 meV, which is four spacings of the lower half of the modes. The modes have Bose–Einstein statistics, and the structure is frozen at every temperature. Anharmonicity, the long free paths of sound waves, any electrons' heat and a film's interfaces are left out.", "known_error": "It usually reads low, and it failed its check on films. For about 55 bulk oxide glasses at room temperature, it gave a median 0.8 of the measured value, and 0.65 to 1.1 for eight in ten. About a quarter of those were measured as diffusivities, which we multiplied by our own heat capacities. For 19 oxide and nitride films the median was 0.8 too, but that range was 0.5 to 1.6, and it predicted the changes between one laboratory's films no better than assuming none. In–Zn and In–Ga–Zn oxides read 0.45 to 0.75, and no oxide of Hf or Zr could be checked. Other temperatures are nearly unchecked, and the cold values can be much lower still, as Si₃N₄'s was at 100 K.", "at_300_k_w_per_m_k": 0.677, "along_x_y_and_z_at_300_k_w_per_m_k": [0.782, 0.589, 0.661], "by_temperature_w_per_m_k": {"100 K": 0.355, "150 K": 0.476, "200 K": 0.563, "250 K": 0.628, "300 K": 0.677, "400 K": 0.748, "500 K": 0.794, "600 K": 0.825}}, "dielectric_response": {"method": "Perturbation theory in r²SCAN+rVV10 by our DFT code, on a shifted 2×2×2 mesh, with the ions' part from the harmonic modes at Γ. One soft mode can dominate that part in a cell.", "known_error": "These weren't themselves checked against measurements. In 356 oxide cells both constants were a median 2% above those of a method in VASP, whose static constant erred by about 25% against measured oxides. That one was 1.6 to 1.8 times too high for five of nine films with much La or Zr, and only 0.4 to 0.6 of the four highest measured constants, those of Nb₂O₅, SrTa₂O₆, LaLuO₃ and a bismuth borate.", "electronic_dielectric_constant": 2.39, "static_dielectric_constant": 9.32, "mean_born_charges_e": {"B": 2.24, "La": 3.78, "O": -1.69, "Si": 3.24}}, "run_times": ["r²SCAN+rVV10 relaxation, perturbation theory with a field and Allen–Feldman sums in our DFT code (97 atoms): 433 s on 16 vCPUs (AMD EPYC)."]}